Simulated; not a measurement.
{"formula": "TlPbNpCl6", "space_group": "P-31c", "property": "band gap", "method": {"name": "HSE06, without phonons or spin–orbit coupling", "program": "dft", "known_error": "We have no test on such magnets, and in our tests on four magnetic dioxides of actinides HSE06 missed the measured gap by 0.3 eV on average."}, "notes": ["The least direct gap is taken within one spin.", "Spin–orbit coupling, which is left out, splits a partly filled f shell, and may change this gap markedly.", "The remaining notes are on the crystal's structure and ground state.", "A partly filled 5f shell has several states in r²SCAN, and a calculation can end in one that is up to 0.1 eV per atom above the lowest, with another gap and another ranking of the magnetic orders.", "The ground state's moments on neptunium are the spins alone, without the orbital moments that spin–orbit coupling brings. The real moments on neptunium, and their order, may be quite different, or they may vanish.", "r²SCAN puts the filled 5f levels of neptunium too high and the empty ones too low, so the real gap may be much wider than r²SCAN's, as it was by 1.5 to 2 eV in our tests of three dioxides.", "r²SCAN+rVV10 can choose the wrong magnetic order, or give one to a crystal that really has none."], "caution": "The crystal's structure or ground state is in some doubt; see the notes after the results.", "structure": {"cell": {"a": 7.432, "c": 12.584}, "sites": [["Tl", "2b", 0, 0, 0], ["Pb", "2c", "1/3", "2/3", 0.25], ["Np", "2d", "2/3", "1/3", 0.25], ["Cl", "12i", 0.014, 0.3732, 0.6284]], "relaxed_in": "r²SCAN+rVV10", "starting_structure": "a calculated one from the Alexandria database"}, "values": {"band_gap_eV": 3.68, "gap_type": "indirect, but nearly direct", "valence_top_at": "M", "conduction_bottom_at": "Γ", "least_direct_gap_eV": 3.7, "least_direct_gap_at": "H", "band_gap_with_spin_orbit_eV": null}, "ground_state": {"method": "r²SCAN+rVV10", "program": "dft", "energy_above_hull_meV_per_atom": 90, "band_gap_eV": 1.91, "band_gap_with_spin_orbit_eV": 1.54, "magnetic_order": "ferromagnetic", "kind_of_order_is_decided_in_this_method": false}, "notes_on_the_results": {"notes": ["Both edges belong to the majority spin.", "HSE06 with spin–orbit coupling isn't set up here for magnets. The change that the coupling makes in r²SCAN+rVV10 would leave a gap of 3.31 eV, but what it does to this partly filled shell there needn't hold in HSE06.", "The remaining notes are on the crystal's structure and ground state.", "The magnetic order is undecided, since the lowest states are too close to rank with confidence.", "A distortion to a lower symmetry strains the crystal by up to 0.8% and shifts atoms by up to 0.04 Å, which is averaged out in the structure that is given."]}, "run_times": {"this_property": ["HSE06 single point with band energies, 2 runs (18 atoms, 18 k-points, bands at 6 k-points, spin-polarised): 6.8 to 54 min each on 32 vCPUs (Intel Xeon).", "PBEsol+U single point, 2 runs (18 atoms, 4 k-points, spin-polarised): 31 s to 7.0 min each on 4 vCPUs (Intel Xeon).", "PBEsol+U search for the lowest filling of the orbitals (18 atoms, 4 k-points, spin-polarised, light settings): 7.9 min on 4 vCPUs (Intel Xeon).", "Together these used 33 vCPU-hours."]}}